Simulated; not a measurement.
{"formula": "MgCu2", "space_group": "Fd-3m", "property": "a first look at the mean thermal expansion and, from orthorhombic up, each axis's", "method": {"name": "quasi-harmonic phonons in a learned potential, starting from the crystal as relaxed in r²SCAN", "program": "the learned potential PET-OMat", "settings": {"potential": "PET-OMat"}, "run_in": "PET-OMat", "by_quantity": ["bulk modulus: PET-OMat, Reuss's bound at 300 K, on a structure that the potential relaxed and DFT didn't", "Grüneisen parameter, linear thermal expansion: PET-OMat, quasi-harmonic to first order, on a structure that the potential relaxed and DFT didn't, at 300 K", "heat capacity: PET-OMat, quasi-harmonic to first order, at constant pressure, on a structure that the potential relaxed and DFT didn't, at 300 K"], "in_general": "The potential, not DFT, relaxes the crystal, whose phonons are calculated with it pulled and pushed. Grüneisen's relation gives the expansion, at the volume of 0 K. A potential's phonons can change erratically with strain. Which axis expands most is often wrong. The potential gives the forces and stresses. Our own scripts relax the crystal and take its compliance and force constants by finite differences, phonopy interpolates those, and the scripts sum over the modes.", "caveats": ["This first-order formula was chosen here over the full quasi-harmonic one because it matched measured expansions better, and this crystal may have been among those compared."]}, "notes": ["Thermal expansion, quasi-harmonic to first order, in the learned potential PET-OMat, which learned PBE. The potential itself relaxed the crystal, to 14.38 Å³ per atom, and every value here is for that structure, which DFT didn't relax. The phonons are on a dense mesh, with the crystal pulled and pushed a little. It leaves out electrons, spins, defects, melting and other changes of phase, and any anharmonicity beyond the modes' shift with strain."], "structure": {"origin_choice": 2, "cell": {"a": 6.957}, "sites": [["Mg", "8a", 0.125, 0.125, 0.125], ["Cu", "16d", 0.5, 0.5, 0.5]], "relaxed_in": "r²SCAN", "starting_structure": "a measured one from the Crystallography Open Database"}, "values": {"mean_linear_thermal_expansion_at_300_K_by_a_learned_potential_in_10⁻⁶/K": 18.8, "mean_linear_thermal_expansion_from_300_to_1000_K_by_a_learned_potential_in_10⁻⁶/K": null, "mean_Grüneisen_parameter_at_300_K_by_a_learned_potential": 1.83, "thermal_pressure_coefficient_at_300_K_by_a_learned_potential_in_MPa/K": 4.91, "Reuss_bulk_modulus_at_300_K_by_a_learned_potential_in_GPa": "83.9 (and 89.4 at 0 K without vibrations)", "heat_capacity_at_constant_pressure_at_300_K_by_a_learned_potential_in_J/(K·mol_of_atoms)": 24.2, "thermal_expansion_along_a_at_300_K_by_a_learned_potential_in_10⁻⁶/K": 18.8, "thermal_expansion_along_b_at_300_K_by_a_learned_potential_in_10⁻⁶/K": 18.8, "thermal_expansion_along_c_at_300_K_by_a_learned_potential_in_10⁻⁶/K": 18.8}, "notes_on_the_results": {"notes": ["At 300 K the mean linear coefficient is 18.8 × 10⁻⁶/K. The mean coefficient is 12.0 at 100 K, 17.4 at 200 K, 19.3 at 400 K, 19.6 at 500 K and 19.8 at 700 K. By 1000 K its mean length has changed by over 1.7%, beyond which this first-order theory isn't trusted. At face value, and if the crystal stays solid, it gives an average of 19.7 from 300 to 1000 K, which isn't counted as a result. The modes and the stiffness are kept as at 0 K, so a real crystal's coefficient usually rises further when hot.", "At 300 K the coefficient is the mean Grüneisen parameter, 1.83, times the heat capacity, 2.69 J/(K cm³), over three times the bulk modulus, 87.2 GPa by Reuss's bound, all at the volume that zero-point motion gives at 0 K. The first two multiply to the thermal pressure coefficient, by which the pressure rises at fixed volume: 4.91 MPa/K.", "The lowest third of the modes, at 104 cm⁻¹ on average and with 94% of their kinetic energy on Cu, have a Grüneisen parameter of 1.45, and add 5.2 × 10⁻⁶/K to the mean coefficient. For the middle third (168 cm⁻¹, 59% on Cu) those are 2.03 and 7.0, and for the highest (238 cm⁻¹, 53% on Mg) 2.02 and 6.6.", "Zero-point motion changes the static crystal's volume by +0.76%, and warming to 300 K by a further +1.16%. That takes the bulk modulus from the static crystal's 89.4 GPa to 83.9. The heat capacity at 300 K is 23.5 J/(K·mol of atoms) at constant volume, and 24.2 at constant pressure."]}, "run_times": {"this_calculation": ["The learned potential PET-OMat, relaxation (6 atoms): 10 s on 4 vCPUs (AMD EPYC).", "The learned potential PET-OMat, relaxation, and quasi-harmonic phonons in supercells (6-atom unit cell): 44 s on 4 vCPUs (AMD EPYC).", "Together these used 3.6 vCPU-minutes."]}}